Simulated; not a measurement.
{"formula": "BaMg2In2", "space_group": "P4/mmm", "property": "electric field gradients and quadrupole couplings", "method": {"name": "r²SCAN", "program": "dft", "known_error": "In our tests on 74 crystals, 83 quadrupole couplings of various elements lay typically 10% from the measured ones, and within 25% four times in five, though small ones can be far off."}, "notes": ["The gradients are for atoms at rest. Vzz is the tensor's principal value of largest size. A coupling is the size of eQVzz/h, for the isotope's tabulated quadrupole moment Q (Stone, IAEA, INDC(NDS)-0833, 2021).", "Spin–orbit coupling is left out, which can move the gradients at and beside In. In our tests it moved some heavy elements' by next to nothing, and Bi's in Bi₂Se₃ by over half."], "caution": "Some of these results are doubtful; see the notes after them.", "structure": {"cell": {"a": 4.836, "c": 6.474}, "sites": [["Ba", "1a", 0, 0, 0], ["Mg", "2e", 0, 0.5, 0.5], ["In", "2h", 0.5, 0.5, 0.2307]], "relaxed_in": "r²SCAN", "starting_structure": "a calculated one from the Alexandria database"}, "values": {"sites": {"Ba": {"Vzz_1e21_V_per_m2": 1.68, "asymmetry": 0.0, "isotope": "137Ba", "quadrupole_coupling_size_MHz": 9.57, "highest_NQR_line_MHz": 4.79}, "Mg": {"Vzz_1e21_V_per_m2": 1.66, "asymmetry": 0.3, "isotope": "25Mg", "quadrupole_coupling_size_MHz": 7.97, "highest_NQR_line_MHz": 2.35}, "In": {"Vzz_1e21_V_per_m2": 5.59, "asymmetry": 0.0, "Vzz_axis": "along c (towards a neighbouring In)", "isotope": "115In", "quadrupole_coupling_size_MHz": 104, "highest_NQR_line_MHz": 17.4}}}, "ground_state": {"method": "r²SCAN", "program": "dft", "energy_above_hull_meV_per_atom": 51, "magnetic_order": "none"}, "notes_on_the_results": {"notes": ["At In, a coarser mesh of k-points changes the gradient by 10%.", "By Löwdin's projections, In's p orbital along the axis of Vzz holds 0.78 electrons, and the two across it 1.01 each on average. These counts move charge from anions to cations, so they compare only between sites with like neighbours, and to about 0.03 electron. In our tests such counts followed large changes of a gradient, but not always those of about 10%.", "At Ba and Mg, a coarser mesh of k-points may change the gradient by up to a quarter, or by 0.04 × 10²¹ V/m² where it is small.", "The remaining notes are on the crystal's structure and ground state.", "The crystal lies 51 meV per atom above another structure of this formula, one from the Materials Project in space group I4/mmm."]}, "run_times": {"this_property": ["r²SCAN single point with electric field gradients, 2 runs (5 atoms): 18 s (2,592 k-points) and 20 s (1,210 k-points) on 4 vCPUs.", "r²SCAN single point (5 atoms, 576 k-points): 24 s on 4 vCPUs (Intel Xeon).", "Together these used 4.1 vCPU-minutes."]}}